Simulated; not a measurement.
{"formula": "PbSe", "space_group": "Fm-3m", "property": "optical phonons", "units": {"highest phonon at Γ with LO–TO splitting": "cm⁻¹", "LO phonon at Γ": "cm⁻¹", "TO phonon at Γ": "cm⁻¹", "highest phonon at Γ without LO–TO splitting": "cm⁻¹"}, "notes": ["The starting structure is a measured one from the Crystallography Open Database, with 2 atoms in the primitive cell.", "A method without structure_from relaxed the crystal itself. Its time sums all of its runs on this crystal, with any search of magnetic orders. A method with structure_from starts from that ground state, whose runs its time leaves out, and so does one with relaxed_again_from, which then relaxes the crystal by its own method. Runs on elements and free atoms, which many crystals share, are mostly left out too. Machines differ, so like runs' times can differ severalfold. K-points are counted before symmetry."], "caution": "Some of these results are doubtful; see the notes after them.", "calculated": {"learned potentials": [{"method": "PET-MAD, harmonic, on a structure that the potential relaxed and DFT didn't", "program": "the learned potential PET-MAD", "relaxed_again_from": "r²SCAN+rVV10", "calculation": "harmonic phonons in a learned potential", "values": {"highest phonon at Γ without LO–TO splitting": 46.5, "TO phonon at Γ": 46.5}, "vCPU_hours": 0.024, "longest_run": "phonopy, phonon spectrum and thermal properties from given force constants (2 atoms): 1 s on 4 vCPUs (AMD EPYC)"}, {"method": "PET-OMAD, harmonic, on a structure that the potential relaxed and DFT didn't", "program": "the learned potential PET-OMAD", "relaxed_again_from": "r²SCAN+rVV10", "calculation": "harmonic phonons in a learned potential", "values": {"highest phonon at Γ without LO–TO splitting": 50.4, "TO phonon at Γ": 50.4}, "vCPU_hours": 0.023, "longest_run": "phonopy, phonon spectrum and thermal properties from given force constants (2 atoms): 1 s on 4 vCPUs (AMD EPYC)"}, {"method": "PET-OMat, harmonic, on a structure that the potential relaxed and DFT didn't", "program": "the learned potential PET-OMat", "relaxed_again_from": "r²SCAN+rVV10", "calculation": "harmonic phonons in a learned potential", "values": {"highest phonon at Γ without LO–TO splitting": 26.9, "TO phonon at Γ": 26.9}, "vCPU_hours": 0.023, "longest_run": "phonopy, phonon spectrum and thermal properties from given force constants (2 atoms): 2 s on 4 vCPUs (AMD EPYC)"}], "the local density approximation": [{"method": "LDA", "program": "our DFT code", "structure_from": "LDA", "calculation": "lattice dynamics at Γ", "values": {"highest phonon at Γ without LO–TO splitting": 56.0, "TO phonon at Γ": 56.0}, "vCPU_hours": 0.024, "longest_run": "Our DFT code, LDA DFPT Γ-point phonons with their ground state (2 atoms, 15×15×15 k-mesh): 22 s on 4 vCPUs (Intel Xeon)"}], "GGAs": [{"method": "AM05", "program": "VASP 6.6.1", "structure_from": "AM05", "calculation": "lattice dynamics at Γ", "values": {"highest phonon at Γ without LO–TO splitting": 42.6, "TO phonon at Γ": 42.6}}, {"method": "BLYP", "program": "our DFT code", "structure_from": "BLYP", "calculation": "the dielectric response", "caution": "Some of these results are doubtful; see the notes after them.", "values": {"highest phonon at Γ with LO–TO splitting": 128, "LO phonon at Γ": 128}, "vCPU_hours": 0.044, "longest_run": "Our DFT code, BLYP DFPT Γ-point phonons, permittivity and Born charges with their ground state (2 atoms, 9×9×9 k-mesh, 10×10×10 k-mesh for the field's response in a reduced basis): 26 s on 4 vCPUs (Intel Xeon)", "notes_on_the_results": {"notes": ["In BLYP, whose gaps are usually too narrow, the least direct gap is only 0.69 eV, and spin–orbit coupling is left out, so ε∞, which screens the LO–TO splitting, may be far off.", "A vibration at Γ is imaginary, at 38i cm⁻¹, so in BLYP the crystal would distort, unless zero-point motion or heat holds it."]}}, {"method": "BLYP", "program": "our DFT code", "structure_from": "BLYP", "calculation": "lattice dynamics at Γ", "qualified_as": {"highest phonon at Γ without LO–TO splitting": "negative for an imaginary frequency, so the structure is unstable in this method", "TO phonon at Γ": "negative for an imaginary frequency, so the structure is unstable in this method"}, "notes": ["An imaginary frequency means that in BLYP the crystal would distort along that vibration."], "values": {"highest phonon at Γ without LO–TO splitting": -37.8, "TO phonon at Γ": -37.8}, "vCPU_hours": 0.024, "longest_run": "Our DFT code, BLYP DFPT Γ-point phonons with their ground state (2 atoms, 13×13×13 k-mesh): 14 s on 4 vCPUs (Intel Xeon)"}, {"method": "PBE", "program": "our DFT code", "structure_from": "PBE", "calculation": "the dielectric response", "caution": "Some of these results are doubtful; see the notes after them.", "values": {"highest phonon at Γ with LO–TO splitting": 132, "LO phonon at Γ": 132}, "vCPU_hours": 0.048, "longest_run": "Our DFT code, PBE DFPT Γ-point phonons, permittivity and Born charges with their ground state (2 atoms, 9×9×9 k-mesh, 12×12×12 non-uniform k-mesh for the field's response in a reduced basis): 25 s on 4 vCPUs (Intel Xeon)", "notes_on_the_results": {"notes": ["In PBE, whose gaps are usually too narrow, the least direct gap is only 0.43 eV, and spin–orbit coupling is left out, so ε∞, which screens the LO–TO splitting, may be far off."]}}, {"method": "PBE", "program": "our DFT code", "structure_from": "PBE", "calculation": "lattice dynamics at Γ", "values": {"highest phonon at Γ without LO–TO splitting": 30.9, "TO phonon at Γ": 30.9}, "vCPU_hours": 0.028, "longest_run": "Our DFT code, PBE DFPT Γ-point phonons with their ground state (2 atoms, 14×14×14 k-mesh): 18 s on 4 vCPUs (Intel Xeon)"}, {"method": "PBEsol", "program": "our DFT code", "structure_from": "PBEsol", "calculation": "lattice dynamics at Γ", "values": {"highest phonon at Γ without LO–TO splitting": 50.3, "TO phonon at Γ": 50.3}, "vCPU_hours": 0.023, "longest_run": "Our DFT code, PBEsol DFPT Γ-point phonons with their ground state (2 atoms, 14×14×14 k-mesh): 15 s on 4 vCPUs (Intel Xeon)"}, {"method": "revPBE", "program": "our DFT code", "structure_from": "revPBE", "calculation": "the dielectric response", "values": {"highest phonon at Γ with LO–TO splitting": 132, "LO phonon at Γ": 132}, "vCPU_hours": 0.057, "longest_run": "Our DFT code, revPBE DFPT Γ-point phonons, permittivity and Born charges with their ground state (2 atoms, 9×9×9 k-mesh, 12×12×12 k-mesh for the field's response in a reduced basis): 28 s on 4 vCPUs (Intel Xeon)", "notes_on_the_results": {"notes": ["In revPBE, whose gaps are usually too narrow, the least direct gap is only 0.57 eV, and spin–orbit coupling is left out, so ε∞, which screens the LO–TO splitting, may be far off."]}}, {"method": "revPBE", "program": "our DFT code", "structure_from": "revPBE", "calculation": "lattice dynamics at Γ", "qualified_as": {"highest phonon at Γ without LO–TO splitting": "too near zero to be told from an imaginary frequency", "TO phonon at Γ": "too near zero to be told from an imaginary frequency"}, "values": {"highest phonon at Γ without LO–TO splitting": 6.59, "TO phonon at Γ": 6.59}, "vCPU_hours": 0.036, "longest_run": "Our DFT code, revPBE DFPT Γ-point phonons with their ground state (2 atoms, 13×13×13 k-mesh): 23 s on 4 vCPUs (Intel Xeon)"}, {"method": "RPBE", "program": "our DFT code", "structure_from": "RPBE", "calculation": "the dielectric response", "caution": "Some of these results are doubtful; see the notes after them.", "values": {"highest phonon at Γ with LO–TO splitting": 131, "LO phonon at Γ": 131}, "vCPU_hours": 0.056, "longest_run": "Our DFT code, RPBE DFPT Γ-point phonons, permittivity and Born charges with their ground state (2 atoms, 9×9×9 k-mesh, 10×10×10 k-mesh for the field's response in a reduced basis): 27 s on 4 vCPUs (Intel Xeon)", "notes_on_the_results": {"notes": ["In RPBE, whose gaps are usually too narrow, the least direct gap is only 0.63 eV, and spin–orbit coupling is left out, so ε∞, which screens the LO–TO splitting, may be far off."]}}, {"method": "RPBE", "program": "our DFT code", "structure_from": "RPBE", "calculation": "lattice dynamics at Γ", "qualified_as": {"highest phonon at Γ without LO–TO splitting": "negative for an imaginary frequency, though too near zero to be told from a real one", "TO phonon at Γ": "negative for an imaginary frequency, though too near zero to be told from a real one"}, "values": {"highest phonon at Γ without LO–TO splitting": -17.7, "TO phonon at Γ": -17.7}, "vCPU_hours": 0.032, "longest_run": "Our DFT code, RPBE DFPT Γ-point phonons with their ground state (2 atoms, 13×13×13 k-mesh): 23 s on 4 vCPUs (Intel Xeon)"}], "GGAs with dispersion forces": [{"method": "BEEF-vdW", "program": "VASP 6.6.1", "structure_from": "BEEF-vdW", "calculation": "lattice dynamics at Γ", "qualified_as": {"highest phonon at Γ without LO–TO splitting": "too near zero to be told from an imaginary frequency", "TO phonon at Γ": "too near zero to be told from an imaginary frequency"}, "caution": "Some of these results are doubtful; see the notes after them.", "values": {"highest phonon at Γ without LO–TO splitting": 15.1, "TO phonon at Γ": 15.1}}, {"method": "optB86b-vdW", "program": "VASP 6.6.1", "structure_from": "optB86b-vdW", "calculation": "lattice dynamics at Γ", "values": {"highest phonon at Γ without LO–TO splitting": 50.4, "TO phonon at Γ": 50.4}}, {"method": "optB88-vdW", "program": "VASP 6.6.1", "structure_from": "optB88-vdW", "calculation": "lattice dynamics at Γ", "values": {"highest phonon at Γ without LO–TO splitting": 42.3, "TO phonon at Γ": 42.3}}, {"method": "PBE+D3", "program": "our DFT code", "structure_from": "PBE+D3", "calculation": "the dielectric response", "values": {"highest phonon at Γ with LO–TO splitting": 137, "LO phonon at Γ": 137}, "vCPU_hours": 0.041, "longest_run": "Our DFT code, PBE+D3 DFPT Γ-point phonons, permittivity and Born charges with their ground state (2 atoms, 9×9×9 k-mesh, 12×12×12 non-uniform k-mesh for the field's response in a reduced basis): 22 s on 4 vCPUs (Intel Xeon)", "notes_on_the_results": {"notes": ["In PBE+D3, whose gaps are usually too narrow, the least direct gap is only 0.31 eV, and spin–orbit coupling is left out, so ε∞, which screens the LO–TO splitting, may be far off."]}}, {"method": "PBE+D3", "program": "our DFT code", "structure_from": "PBE+D3", "calculation": "lattice dynamics at Γ", "values": {"highest phonon at Γ without LO–TO splitting": 53.1, "TO phonon at Γ": 53.1}, "vCPU_hours": 0.023, "longest_run": "Our DFT code, PBE+D3 DFPT Γ-point phonons with their ground state (2 atoms, 14×14×14 k-mesh): 15 s on 4 vCPUs (Intel Xeon)"}, {"method": "rev-vdW-DF2", "program": "VASP 6.6.1", "structure_from": "rev-vdW-DF2", "calculation": "lattice dynamics at Γ", "values": {"highest phonon at Γ without LO–TO splitting": 48.0, "TO phonon at Γ": 48.0}}, {"method": "revPBE+D3", "program": "our DFT code", "structure_from": "revPBE+D3", "calculation": "the dielectric response", "caution": "Some of these results are doubtful; see the notes after them.", "values": {"highest phonon at Γ with LO–TO splitting": 142, "LO phonon at Γ": 142}, "vCPU_hours": 0.028, "longest_run": "Our DFT code, revPBE+D3 DFPT Γ-point phonons, permittivity and Born charges with their ground state (2 atoms, 9×9×9 k-mesh, 12×12×12 non-uniform k-mesh for the field's response in a reduced basis): 25 s on 4 vCPUs (Intel Xeon)", "notes_on_the_results": {"notes": ["The k-mesh may be coarse for the vibrations. It wasn't refined further, since a small error in their forces would change the static permittivity by under 4%.", "In revPBE+D3, whose gaps are usually too narrow, the least direct gap is only 0.33 eV, and spin–orbit coupling is left out, so ε∞, which screens the LO–TO splitting, may be far off."]}}, {"method": "revPBE+D3", "program": "our DFT code", "structure_from": "revPBE+D3", "calculation": "lattice dynamics at Γ", "values": {"highest phonon at Γ without LO–TO splitting": 60.5, "TO phonon at Γ": 60.5}, "vCPU_hours": 0.0078, "longest_run": "Our DFT code, revPBE+D3 DFPT Γ-point phonons with their ground state (2 atoms, 9×9×9 k-mesh): 7 s on 4 vCPUs (Intel Xeon)"}, {"method": "rVV10", "program": "VASP 6.6.1", "structure_from": "rVV10", "calculation": "lattice dynamics at Γ", "values": {"highest phonon at Γ without LO–TO splitting": 41.5, "TO phonon at Γ": 41.5}}, {"method": "vdW-DF-cx", "program": "VASP 6.6.1", "structure_from": "vdW-DF-cx", "calculation": "lattice dynamics at Γ", "values": {"highest phonon at Γ without LO–TO splitting": 56.5, "TO phonon at Γ": 56.5}}, {"method": "vdW-DF2", "program": "VASP 6.6.1", "structure_from": "vdW-DF2", "calculation": "lattice dynamics at Γ", "qualified_as": {"highest phonon at Γ without LO–TO splitting": "negative for an imaginary frequency, so the structure is unstable in this method", "TO phonon at Γ": "negative for an imaginary frequency, so the structure is unstable in this method"}, "notes": ["An imaginary frequency means that in vdW-DF2 the crystal would distort along that vibration."], "values": {"highest phonon at Γ without LO–TO splitting": -23.3, "TO phonon at Γ": -23.3}}, {"method": "vdW-DF3-opt2", "program": "VASP 6.6.1", "structure_from": "vdW-DF3-opt2", "calculation": "lattice dynamics at Γ", "values": {"highest phonon at Γ without LO–TO splitting": 50.0, "TO phonon at Γ": 50.0}}], "meta-GGAs": [{"method": "LAK", "program": "VASP 6.6.1", "structure_from": "LAK", "calculation": "lattice dynamics at Γ", "qualified_as": {"highest phonon at Γ without LO–TO splitting": "negative for an imaginary frequency, so the structure is unstable in this method", "TO phonon at Γ": "negative for an imaginary frequency, so the structure is unstable in this method"}, "notes": ["An imaginary frequency means that in LAK the crystal would distort along that vibration."], "values": {"highest phonon at Γ without LO–TO splitting": -49.6, "TO phonon at Γ": -49.6}}, {"method": "MS2", "program": "VASP 6.6.1", "structure_from": "MS2", "calculation": "lattice dynamics at Γ", "values": {"highest phonon at Γ without LO–TO splitting": 48.1, "TO phonon at Γ": 48.1}}, {"method": "OFR2", "program": "VASP 6.6.1", "structure_from": "OFR2", "calculation": "lattice dynamics at Γ", "values": {"highest phonon at Γ without LO–TO splitting": 49.4, "TO phonon at Γ": 49.4}}, {"method": "revTPSS", "program": "VASP 6.6.1", "structure_from": "revTPSS", "calculation": "lattice dynamics at Γ", "values": {"highest phonon at Γ without LO–TO splitting": 54.2, "TO phonon at Γ": 54.2}}, {"method": "r²SCAN", "program": "our DFT code", "structure_from": "r²SCAN", "calculation": "the dielectric response", "values": {"highest phonon at Γ with LO–TO splitting": 145, "LO phonon at Γ": 145}, "vCPU_hours": 0.1, "longest_run": "Our DFT code, r²SCAN DFPT Γ-point phonons, permittivity and Born charges with their ground state (2 atoms, 9×9×9 k-mesh, 10×10×10 k-mesh for the field's response in a reduced basis): 49 s on 4 vCPUs (Intel Xeon)", "notes_on_the_results": {"notes": ["In r²SCAN, whose gaps are usually too narrow, the least direct gap is only 0.66 eV, and spin–orbit coupling is left out, so ε∞, which screens the LO–TO splitting, may be far off."]}}, {"method": "r²SCAN", "program": "our DFT code", "structure_from": "r²SCAN", "calculation": "lattice dynamics at Γ", "values": {"highest phonon at Γ without LO–TO splitting": 29.4, "TO phonon at Γ": 29.4}, "vCPU_hours": 0.062, "longest_run": "Our DFT code, r²SCAN DFPT Γ-point phonons with their ground state (2 atoms, 9×9×9 k-mesh): 12 s on 4 vCPUs (Intel Xeon)"}, {"method": "r²SCAN+D3", "program": "our DFT code", "structure_from": "r²SCAN+D3", "calculation": "the dielectric response", "values": {"highest phonon at Γ with LO–TO splitting": 147, "LO phonon at Γ": 147}, "vCPU_hours": 0.29, "longest_run": "Our DFT code, r²SCAN+D3 DFPT Γ-point phonons with their ground state (2 atoms, 14×14×14 k-mesh): 53 s on 16 vCPUs (Intel Xeon)", "notes_on_the_results": {"notes": ["In r²SCAN+D3, whose gaps are usually too narrow, the least direct gap is only 0.60 eV, and spin–orbit coupling is left out, so ε∞, which screens the LO–TO splitting, may be far off."]}}, {"method": "r²SCAN+D3", "program": "our DFT code", "structure_from": "r²SCAN+D3", "calculation": "lattice dynamics at Γ", "values": {"highest phonon at Γ without LO–TO splitting": 41.7, "TO phonon at Γ": 41.7}, "vCPU_hours": 0.25, "longest_run": "Our DFT code, r²SCAN+D3 DFPT Γ-point phonons with their ground state (2 atoms, 14×14×14 k-mesh): 53 s on 16 vCPUs (Intel Xeon)"}, {"method": "r²SCAN+D4", "program": "our DFT code", "structure_from": "r²SCAN+D4", "calculation": "the dielectric response", "values": {"highest phonon at Γ with LO–TO splitting": 146, "LO phonon at Γ": 146}, "vCPU_hours": 0.24, "longest_run": "Our DFT code, r²SCAN DFPT permittivity and Born charges with their ground state (2 atoms, 9×9×9 k-mesh, 12×12×12 k-mesh for the field's response in a reduced basis): 52 s on 4 vCPUs (Intel Xeon)", "notes_on_the_results": {"notes": ["In r²SCAN, whose gaps are usually too narrow, the least direct gap is only 0.62 eV, and spin–orbit coupling is left out, so ε∞, which screens the LO–TO splitting, may be far off."]}}, {"method": "r²SCAN+D4", "program": "our DFT code", "structure_from": "r²SCAN+D4", "calculation": "lattice dynamics at Γ", "values": {"highest phonon at Γ without LO–TO splitting": 38.0, "TO phonon at Γ": 38.0}, "vCPU_hours": 0.18, "longest_run": "Our DFT code, r²SCAN+D4 finite-difference Γ-point phonons with their ground state (2 atoms, 14×14×14 k-mesh): 39 s on 16 vCPUs (Intel Xeon)"}, {"method": "r²SCAN+rVV10", "program": "our DFT code", "structure_from": "r²SCAN+rVV10", "calculation": "the dielectric response", "values": {"highest phonon at Γ with LO–TO splitting": 148, "LO phonon at Γ": 148}, "vCPU_hours": 0.23, "longest_run": "Our DFT code, r²SCAN DFPT permittivity and Born charges with their ground state (2 atoms, 9×9×9 k-mesh, 12×12×12 non-uniform k-mesh for the field's response in a reduced basis): 42 s on 4 vCPUs (Intel Xeon)", "notes_on_the_results": {"notes": ["In r²SCAN, whose gaps are usually too narrow, the least direct gap is only 0.57 eV, and spin–orbit coupling is left out, so ε∞, which screens the LO–TO splitting, may be far off."]}}, {"method": "r²SCAN+rVV10", "program": "VASP 6.6.1", "structure_from": "r²SCAN+rVV10", "calculation": "the dielectric response", "qualified_as": {"TO phonon at Γ": "from a repeat of the vibrations alone"}, "values": {"TO phonon at Γ": 45.5}, "notes_on_the_results": {"notes": ["The electronic permittivity wasn't repeated. In r²SCAN+rVV10 the least direct gap is only 0.57 eV, and under 1 eV VASP's response needs more k-points than we give it time for. The ions' part of the permittivity wasn't repeated."]}}, {"method": "r²SCAN+rVV10", "program": "our DFT code", "structure_from": "r²SCAN+rVV10", "calculation": "lattice dynamics at Γ", "values": {"highest phonon at Γ without LO–TO splitting": 44.1, "TO phonon at Γ": 44.1}, "vCPU_hours": 0.18, "longest_run": "Our DFT code, r²SCAN+rVV10 finite-difference Γ-point phonons with their ground state (2 atoms, 14×14×14 k-mesh): 38 s on 16 vCPUs (Intel Xeon)"}, {"method": "r²SCAN-L", "program": "VASP 6.6.1", "structure_from": "r²SCAN-L", "calculation": "lattice dynamics at Γ", "values": {"highest phonon at Γ without LO–TO splitting": 28.4, "TO phonon at Γ": 28.4}}], "hybrid functionals": [{"method": "B3LYP", "program": "our DFT code", "structure_from": "B3LYP", "calculation": "the dielectric response", "caution": "Some of these results are doubtful; see the notes after them.", "values": {"highest phonon at Γ with LO–TO splitting": 143, "LO phonon at Γ": 143}, "vCPU_hours": 0.52, "longest_run": "Our DFT code, B3LYP DFPT permittivity and Born charges with their ground state (2 atoms, 8×8×8 k-mesh): 40 s on 16 vCPUs (Intel Xeon)", "notes_on_the_results": {"notes": ["A vibration at Γ is imaginary, at 44i cm⁻¹, so in B3LYP the crystal would distort, unless zero-point motion or heat holds it."]}}, {"method": "B3LYP", "program": "our DFT code", "structure_from": "B3LYP", "calculation": "lattice dynamics at Γ", "qualified_as": {"highest phonon at Γ without LO–TO splitting": "negative for an imaginary frequency, so the structure is unstable in this method", "TO phonon at Γ": "negative for an imaginary frequency, so the structure is unstable in this method"}, "notes": ["An imaginary frequency means that in B3LYP the crystal would distort along that vibration."], "values": {"highest phonon at Γ without LO–TO splitting": -44.0, "TO phonon at Γ": -44.0}, "vCPU_hours": 0.16, "longest_run": "Our DFT code, B3LYP DFPT Γ-point phonons with their ground state (2 atoms, 7×7×7 k-mesh): 37 s on 16 vCPUs (Intel Xeon)"}, {"method": "HSE06", "program": "our DFT code", "structure_from": "HSE06", "calculation": "the dielectric response", "values": {"highest phonon at Γ with LO–TO splitting": 147, "LO phonon at Γ": 147}, "vCPU_hours": 0.78, "longest_run": "Our DFT code, HSE06 DFPT Γ-point phonons with their ground state (2 atoms, 9×9×9 k-mesh): 53 s on 32 vCPUs (AMD EPYC)"}, {"method": "HSE06", "program": "our DFT code", "structure_from": "HSE06", "calculation": "lattice dynamics at Γ", "values": {"highest phonon at Γ without LO–TO splitting": 28.5, "TO phonon at Γ": 28.5}, "vCPU_hours": 0.47, "longest_run": "Our DFT code, HSE06 DFPT Γ-point phonons with their ground state (2 atoms, 9×9×9 k-mesh): 53 s on 32 vCPUs (AMD EPYC)"}, {"method": "HSE06+D3", "program": "our DFT code", "structure_from": "HSE06+D3", "calculation": "the dielectric response", "values": {"highest phonon at Γ with LO–TO splitting": 155, "LO phonon at Γ": 155}, "vCPU_hours": 0.56, "longest_run": "Our DFT code, HSE06+D3 DFPT Γ-point phonons with their ground state (2 atoms, 9×9×9 k-mesh): 45 s on 32 vCPUs (AMD EPYC)"}, {"method": "HSE06+D3", "program": "our DFT code", "structure_from": "HSE06+D3", "calculation": "lattice dynamics at Γ", "values": {"highest phonon at Γ without LO–TO splitting": 57.2, "TO phonon at Γ": 57.2}, "vCPU_hours": 0.4, "longest_run": "Our DFT code, HSE06+D3 DFPT Γ-point phonons with their ground state (2 atoms, 9×9×9 k-mesh): 45 s on 32 vCPUs (AMD EPYC)"}, {"method": "HSEsol", "program": "our DFT code", "structure_from": "HSEsol", "calculation": "the dielectric response", "values": {"highest phonon at Γ with LO–TO splitting": 148, "LO phonon at Γ": 148}, "vCPU_hours": 0.55, "longest_run": "Our DFT code, HSEsol DFPT permittivity and Born charges with their ground state (2 atoms, 5×5×5 k-mesh, 8×8×8 non-uniform k-mesh for the field's response in a reduced basis, 3×3×3 k-mesh for the exact exchange in that response): 45 s on 16 vCPUs (Intel Xeon)"}, {"method": "HSEsol", "program": "our DFT code", "structure_from": "HSEsol", "calculation": "lattice dynamics at Γ", "values": {"highest phonon at Γ without LO–TO splitting": 41.8, "TO phonon at Γ": 41.8}, "vCPU_hours": 0.33, "longest_run": "Our DFT code, HSEsol DFPT Γ-point phonons with their ground state (2 atoms, 9×9×9 k-mesh): 37 s on 32 vCPUs (AMD EPYC)"}, {"method": "PBE0", "program": "our DFT code", "structure_from": "PBE0", "calculation": "the dielectric response", "values": {"highest phonon at Γ with LO–TO splitting": 151, "LO phonon at Γ": 151}, "vCPU_hours": 1.2, "longest_run": "Our DFT code, PBE0 DFPT permittivity and Born charges with their ground state (2 atoms, 8×8×8 k-mesh): 1.8 min on 16 vCPUs (Intel Xeon)"}, {"method": "PBE0", "program": "our DFT code", "structure_from": "PBE0", "calculation": "lattice dynamics at Γ", "values": {"highest phonon at Γ without LO–TO splitting": 22.4, "TO phonon at Γ": 22.4}, "vCPU_hours": 0.49, "longest_run": "Our DFT code, PBE0 DFPT Γ-point phonons with their ground state (2 atoms, 9×9×9 k-mesh): 55 s on 32 vCPUs (Intel Xeon)"}, {"method": "r²SCAN0", "program": "our DFT code", "structure_from": "r²SCAN0", "calculation": "the dielectric response", "values": {"highest phonon at Γ with LO–TO splitting": 156, "LO phonon at Γ": 156}, "vCPU_hours": 1.1, "longest_run": "Our DFT code, r²SCAN0 DFPT Γ-point phonons with their ground state (2 atoms, 9×9×9 k-mesh): 83 s on 32 vCPUs (Intel Xeon)"}, {"method": "r²SCAN0", "program": "our DFT code", "structure_from": "r²SCAN0", "calculation": "lattice dynamics at Γ", "qualified_as": {"highest phonon at Γ without LO–TO splitting": "negative for an imaginary frequency, though too near zero to be told from a real one", "TO phonon at Γ": "negative for an imaginary frequency, though too near zero to be told from a real one"}, "values": {"highest phonon at Γ without LO–TO splitting": -10.6, "TO phonon at Γ": -10.6}, "vCPU_hours": 0.44, "longest_run": "Our DFT code, r²SCAN0 DFPT Γ-point phonons with their ground state (2 atoms, 9×9×9 k-mesh): 49 s on 32 vCPUs (AMD EPYC)"}, {"method": "r²SCANh", "program": "our DFT code", "structure_from": "r²SCANh", "calculation": "the dielectric response", "values": {"highest phonon at Γ with LO–TO splitting": 150, "LO phonon at Γ": 150}, "vCPU_hours": 0.73, "longest_run": "Our DFT code, r²SCAN DFPT permittivity and Born charges with their ground state (2 atoms, 9×9×9 k-mesh, 12×12×12 k-mesh for the field's response in a reduced basis, 16×16×16 k-mesh for the sum of the electric susceptibility): 57 s on 4 vCPUs (Intel Xeon)"}, {"method": "r²SCANh", "program": "our DFT code", "structure_from": "r²SCANh", "calculation": "lattice dynamics at Γ", "values": {"highest phonon at Γ without LO–TO splitting": 21.8, "TO phonon at Γ": 21.8}, "vCPU_hours": 0.37, "longest_run": "Our DFT code, r²SCANh DFPT Γ-point phonons with their ground state (2 atoms, 9×9×9 k-mesh): 42 s on 32 vCPUs (AMD EPYC)"}]}, "without_a_value": [{"methods": ["the dielectric response, on LDA in our DFT code"], "why": "Our set-up doesn't run it: A permittivity needs an insulator, and this crystal has no gap, or almost none. That goes by its ground state in LDA, and not by the real crystal."}, {"methods": ["the dielectric response, on PBEsol in our DFT code"], "why": "It ran, and gave no value of this that we count. Its report says: This tool's values are printed only as calculated, and are too unsure to count as results. In PBEsol the least direct gap is only 0.16 eV, which is under the limit that we set for relying on the response to a field."}], "notes_on_the_results": {"notes_on_several_methods": [{"methods": ["revPBE in our DFT code, on the structure from revPBE", "RPBE in our DFT code, on the structure from RPBE", "BEEF-vdW", "r²SCAN0 in our DFT code, on the structure from r²SCAN0"], "note": "The lowest frequency is too near zero to tell whether the crystal would distort, since for such a vibration a real one under 20 cm⁻¹ can't be told from an imaginary one."}, {"methods": ["B3LYP in our DFT code, on the structure from B3LYP", "PBE0 in our DFT code, on the structure from PBE0", "r²SCAN0 in our DFT code, on the structure from r²SCAN0", "r²SCANh in our DFT code, on the structure from r²SCANh"], "note": "The field's k-mesh was a little too coarse. So the response is corrected by two thirds of the change that r²SCAN shows from that mesh to a converged one, since HSE06's electronic permittivity changed by about that share in our tests."}]}}